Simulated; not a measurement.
{"formula": "AuZn5Ga2", "space_group": "Cm", "property": "Mössbauer parameters", "of": {"nucleus": "197Au"}, "method": {"name": "r²SCAN", "program": "dft", "known_error": "Those of linear gold(I) were 11 to 38% too small, and those of square-planar gold(III) up to 1.9 mm/s off, most of all where the measured one is near zero."}, "notes": ["Spin–orbit coupling is left out, which can move the gradients at and beside Au. In our tests it moved some heavy elements' by next to nothing, and Bi's in Bi₂Se₃ by over half.", "The line was fitted to shifts from −1.47 to +2.45 mm/s, so one outside that range may be further off."], "values": {"sites": {"Au": {"isomer_shift_mm_per_s": null, "quadrupole_splitting_mm_per_s": 2.74, "Vzz_1e21_V_per_m2": 25.5, "asymmetry": 0.27, "Vzz_axis": "at 85° to its shortest bond (to Zn)"}}}, "structure": {"cell": {"a": 6.354, "b": 8.922, "c": 5.081, "beta": 111.56}, "sites": [["Au", "2a", 0, 0, 0], ["Zn", "2a", 0.1391, 0, 0.5616], ["Zn", "2a", 0.6024, 0, 0.5381], ["Zn", "2a", 0.5597, 0, 0.0248], ["Zn", "4b", 0.0676, 0.2509, 0.275], ["Ga", "4b", 0.4498, 0.2478, 0.7223]], "relaxed_in": "r²SCAN", "starting_structure": "a calculated one from the Alexandria database"}, "ground_state": {"method": "r²SCAN", "program": "dft", "energy_above_hull_meV_per_atom": 69, "magnetic_order": "none"}, "notes_on_the_results": {"notes": ["The parameters are for atoms at rest. Velocities are for the γ ray of 77.3 keV. The splitting has the sign of eQVzz, for the ground level's tabulated quadrupole moment Q of +547 mb (Stone, IAEA, INDC(NDS)-0833, 2021).", "At Au the isomer shift comes out as +3.61 mm/s.", "By Löwdin's projections in the DFT code, Au's d orbitals hold 9.71 electrons, and dxy + dx²−y² − (dxz + dyz)/2 − dz² is −0.09, with z along the axis of Vzz. These counts move charge from anions to cations, so they compare only between sites with like neighbours, and to about 0.03 electron. A positive imbalance makes Vzz more positive, but uneven p orbitals, which aren't counted, often outweigh it.", "The isomer shift is against a source in Pt, from the density at the nucleus by a straight line that is fitted to the measured shifts of 12 sites. It misses those by nearly a fifth of their range, so the shift isn't given as a value."]}, "run_times": {"this_property": ["r²SCAN single point with electric field gradients (8 atoms, 3,600 k-points): 67 s on 16 vCPUs (Intel Xeon).", "r²SCAN single point with electric field gradients on a coarser k-mesh as a check (8 atoms, 1,400 k-points): 2.6 min on 4 vCPUs (Intel Xeon).", "r²SCAN single point (8 atoms, 810 k-points): 32 s on 16 vCPUs (AMD EPYC).", "Together these used 37 vCPU-minutes."]}}